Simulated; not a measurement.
{"formula": "Ta2Pd9Sn", "space_group": "P4/mmm", "property": "relaxed structure and formation energy", "method": {"name": "r²SCAN", "program": "dft", "known_error": "On alloys and other crystals with few anions or none in our tests, it missed measured formation enthalpies by 0.05 eV per atom and volumes by 1.5% on average. Its competing phases and elements may have used any of our builds. Put on one zero, their energies agreed within 0.13 meV per atom in nine of ten, but about one magnetic run in fifty ended in another state."}, "notes": ["A learned potential took the relaxation's first steps, and DFT finished it. No distortion of lower symmetry was looked for, except any that an order of spins or orbitals brings, so the crystal may be unstable against one.", "The values with spin–orbit coupling rest on a further run, with no atom moved. All the others leave it out.", "The hull is built from a list of measured and predicted phases of these elements, in the same method. Most of those were relaxed by a learned potential and then loosely by DFT, which in a few left the potential's cell as it was.", "In our tests the cohesive energies of 22 transition metals missed by 0.4 eV per atom on average, and a compound carries its elements' errors in proportion.", "The states at the Fermi level are averaged over about 0.1 eV.", "A label such as Pd1 counts that element's sites, in the structure's order.", "The formation energy is relative to bcc Ta, fcc Pd (ferromagnetic in r²SCAN, unlike the real metal; the moments lower that metal by about 10 meV per Pd atom) and grey Sn.", "Our list of phases has no other structure of this formula, so none was compared.", "r²SCAN puts grey tin, the reference for Sn, about 0.1 eV per atom too far below white tin, the metal (against the real difference in Mehl et al., arXiv:2010.07168). So a metal's formation energy can be about 0.1 eV too high for each Sn atom, as our fit to measured intermetallics also finds, with a wide scatter. That changes its energy above the hull only where elemental Sn is a competing phase."], "structure": {"cell": {"a": 3.949, "c": 11.966}, "sites": [["Ta", "2g", 0, 0, 0.3308], ["Pd", "1c", 0.5, 0.5, 0], ["Pd", "2e", 0, 0.5, 0.5], ["Pd", "2h", 0.5, 0.5, 0.3396], ["Pd", "4i", 0, 0.5, 0.1786], ["Sn", "1a", 0, 0, 0]], "relaxed_in": "r²SCAN", "before_relaxation": {"source": "a calculated one from the Alexandria database", "space_group": "P4/mmm", "cell": {"a": 3.984, "c": 12.077}, "sites": [["Ta", "2g", 0, 0, 0.331], ["Pd", "1c", 0.5, 0.5, 0], ["Pd", "2e", 0, 0.5, 0.5], ["Pd", "2h", 0.5, 0.5, 0.3397], ["Pd", "4i", 0, 0.5, 0.1785], ["Sn", "1a", 0, 0, 0]]}}, "values": {"formation_energy_eV_per_atom": -0.436, "energy_above_hull_meV_per_atom": 55, "cohesive_energy_eV_per_atom": 5.11, "band_gap_eV": 0.0, "states_at_fermi_level_per_eV_per_atom": 0.59, "unenhanced_sommerfeld_coefficient_mJ_per_K2_per_mol_of_atoms": 1.38, "density_g_per_cm3": 12.8, "volume_Å3_per_atom": 15.55, "magnetic_order": "none", "formation_energy_with_spin_orbit_eV_per_atom": -0.437, "band_gap_with_spin_orbit_eV": 0.0, "states_at_fermi_level_with_spin_orbit_per_eV_per_atom": 0.55, "dimensions_of_bonding": 3, "is_polar": false, "nearest_neighbours_Å": {"Ta–Pd": 2.69, "Pd–Pd": 2.75, "Pd–Sn": 2.79}, "neighbours": {"Ta": "12 Pd (4 at 2.69, 4 at 2.79 and 4 at 2.83 Å) [cuboctahedron]", "Pd1": "4 Sn at 2.79 Å and 8 Pd at 2.91 Å [cuboctahedron]", "Pd2": "8 Pd (4 at 2.75 and 4 at 2.79 Å) and 4 Ta at 2.83 Å [cuboctahedron]", "Pd3": "8 Pd (4 at 2.75 and 4 at 2.76 Å) and 4 Ta at 2.79 Å [cuboctahedron]", "Pd4": "2 Ta at 2.69 Å, 8 Pd (2 at 2.76, 4 at 2.79 and 2 at 2.91 Å) and 2 Sn at 2.91 Å [cuboctahedron]", "Sn": "12 Pd (4 at 2.79 and 8 at 2.91 Å) [cuboctahedron]"}, "shortest_distances_of_other_pairs_Å": {"Ta–Ta": 3.95, "Sn–Sn": 3.95, "Ta–Sn": 3.96}, "lowest_mixture_of_other_formulas": [{"formula": "TaPd3", "space_group": "I4/mmm", "share_of_atoms": 0.583, "formation_energy_eV_per_atom": -0.481, "structure_is_from": "the Materials Project"}, {"formula": "TaPd15Sn4", "space_group": "P4/mmm", "share_of_atoms": 0.417, "formation_energy_eV_per_atom": -0.503, "structure_is_from": "Alexandria"}], "energy_above_that_mixture_meV_per_atom": 55}, "notes_on_the_results": {"notes": ["No lower state came from starting with parallel or opposed spins."]}, "run_times": {"relaxation_and_ground_state": ["The learned potential PET-MAD, first guess at the structure, which DFT may not use (12 atoms): 11 s on 4 vCPUs (AMD EPYC).", "r²SCAN single point, 10 runs (12 atoms): from 8 s (196 k-points, light settings) to 72 s (243 k-points, spin-polarised, light settings) on 4 vCPUs, summing to 4.0 min.", "r²SCAN single point, 4 runs (24 atoms, spin-polarised, light settings): from 12 s (98 k-points) to 22 s (128 k-points) on 16 vCPUs (AMD EPYC), summing to 64 s.", "r²SCAN relaxation (12 atoms, 196 k-points, 5 steps): 17 s on 16 vCPUs (Intel Xeon).", "r²SCAN single point with band energies (12 atoms, 256 k-points, bands at 126 k-points): 12 s on 16 vCPUs (AMD EPYC).", "r²SCAN single point with density of states (12 atoms, 128 k-points, 1,024-point k-mesh for the density of states): 10 s on 16 vCPUs (AMD EPYC).", "r²SCAN+SOC single point with density of states (12 atoms, 128 k-points, 1,024-point k-mesh for the density of states): 29 s on 16 vCPUs (AMD EPYC).", "Together these used 52 vCPU-minutes."]}}